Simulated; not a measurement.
{"formula": "KBaCoH6", "space_group": "F-43m", "property": "relaxed structure and formation energy", "method": {"name": "r²SCAN", "program": "dft", "known_error": "On compounds other than oxides and halides in our tests, it missed measured formation enthalpies by 0.06 eV per atom and volumes by 1.6% on average. Its competing phases and elements may have used any of our builds. Put on one zero, their energies agreed within 0.13 meV per atom in nine of ten, but about one magnetic run in fifty ended in another state."}, "notes": ["A learned potential took the relaxation's first steps, and DFT finished it. No distortion of lower symmetry was looked for, except any that an order of spins or orbitals brings, so the crystal may be unstable against one.", "The hull is built from a list of measured and predicted phases of these elements, in the same method. Most of those were relaxed by a learned potential and then loosely by DFT, which in a few left the potential's cell as it was.", "In our tests the cohesive energies of 22 transition metals missed by 0.4 eV per atom on average, and a compound carries its elements' errors in proportion.", "The formation energy leaves out zero-point energy, which matters with so much hydrogen.", "Our list of phases has no other structure of this formula, so none was compared.", "The gap in r²SCAN is typically 20 to 30% too narrow, by our tests."], "values": {"formation_energy_eV_per_atom": -0.473, "energy_above_hull_meV_per_atom": 0, "cohesive_energy_eV_per_atom": 2.88, "band_gap_eV": 2.33, "gap_is_direct": false, "least_direct_gap_eV": 2.39, "density_g_per_cm3": 3.36, "volume_Å3_per_atom": 13.24, "magnetic_order": "none", "dimensions_of_bonding": 3, "is_polar": false, "nearest_neighbours_Å": {"Co–H": 1.55, "Ba–H": 2.79, "K–H": 2.79}, "neighbours": {"K": "12 H at 2.79 Å [distorted KH₁₂ cuboctahedron]", "Ba": "12 H at 2.79 Å [distorted BaH₁₂ cuboctahedron]", "Co": "6 H at 1.55 Å [CoH₆ octahedron]", "H": "1 Co at 1.55 Å, 2 K at 2.79 Å and 2 Ba at 2.79 Å"}, "shortest_distances_of_other_pairs_Å": {"K–Co": 3.38, "Ba–Co": 3.38, "K–Ba": 3.91}, "lowest_mixture_of_other_formulas": [{"formula": "Ba3Co2H12", "space_group": "P-3m1", "share_of_atoms": 0.63, "formation_energy_eV_per_atom": -0.496, "structure_is_by_analogy": true}, {"formula": "K3CoH6", "space_group": "Pnma", "share_of_atoms": 0.37, "formation_energy_eV_per_atom": -0.303, "structure_is_by_analogy": true}], "energy_above_that_mixture_meV_per_atom": -49}, "structure": {"cell": {"a": 7.812}, "sites": [["K", "4a", 0, 0, 0], ["Ba", "4b", 0.5, 0.5, 0.5], ["Co", "4c", 0.25, 0.25, 0.25], ["H", "24g", 0.0515, 0.25, 0.25]], "relaxed_in": "r²SCAN", "before_relaxation": {"source": "a calculated one, made by putting other elements into a structure from the Materials Project or the Crystallography Open Database and relaxing it with the learned potential PET-OMat", "space_group": "F-43m", "cell": {"a": 7.881}, "sites": [["K", "4a", 0, 0, 0], ["Ba", "4b", 0.5, 0.5, 0.5], ["Co", "4c", 0.25, 0.25, 0.25], ["H", "24g", 0.0523, 0.25, 0.25]]}}, "notes_on_the_results": {"notes": ["Through its 12 H, Ba shares faces with 4 Co, and corners with 12 Ba. Through its 6 H, Co shares faces with 4 Ba. That count leaves out K.", "The formation energy is relative to bcc K, bcc Ba, ferromagnetic fcc Co (lower in r²SCAN than its usual form) and H₂ molecules.", "The relaxed crystal is itself among the listed phases, one from our own calculations.", "No moments survive from a start with parallel spins.", "The band gap is indirect, from Γ to X. The least direct gap lies at X."]}, "run_times": {"relaxation_and_ground_state": ["r²SCAN single point, 2 runs (9 atoms): 4 s (7×7×7 k-mesh) and 7 s (4×4×4 k-mesh, spin-polarised) on 4 vCPUs (AMD EPYC).", "r²SCAN relaxation (9 atoms, 4×4×4 k-mesh, 5 steps): 8 s on 4 vCPUs (AMD EPYC).", "r²SCAN single point with band energies, 2 runs (9 atoms, 4×4×4 k-mesh): 4 s (bands at 6 k-points) and 7 s (bands at 33 k-points) on 4 vCPUs.", "Together these used 2.0 vCPU-minutes."]}}